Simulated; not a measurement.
{"formula": "ScCo4Al", "space_group": "F-43m", "property": "magnetocrystalline anisotropy and orbital moments", "method": {"name": "r²SCAN with spin–orbit coupling, by second variation with a local stand-in for r²SCAN's exchange–correlation kernel in the spins' response", "program": "dft", "known_error": "We haven't tested its orbital moments against measurements."}, "notes": ["Orbital moments are means over a site's atoms, within atomic spheres, in second variation, and positive where parallel to the atom's spin.", "The finest k-mesh has 512 points, with 55 empty bands and a smearing of 0.1 eV.", "The remaining notes are on the crystal's structure and ground state.", "r²SCAN puts the magnetic metals Cr, Fe and Co too low in energy beside many of their compounds, so one that has been made can seem unstable, most of all where that element is among its competing phases.", "r²SCAN can give a metal moments that are too large, or that the real one lacks, and can choose the wrong order."], "values": {"anisotropy_constant_MJ_per_m3": null, "spin_magnetisation_T": 0.88, "orbital_moments_μB": {"spins along a": {"Sc": -0.01, "Co": 0.075}}}, "structure": {"cell": {"a": 6.767}, "sites": [["Sc", "4a", 0, 0, 0], ["Co", "16e", 0.625, 0.625, 0.625], ["Al", "4c", 0.25, 0.25, 0.25]], "relaxed_in": "r²SCAN", "starting_structure": "a calculated one from the Alexandria database"}, "ground_state": {"method": "r²SCAN", "program": "dft", "energy_above_hull_meV_per_atom": 53, "magnetic_order": "ferromagnetic"}, "notes_on_the_results": {"notes": ["Spin–orbit coupling is added to the collinear state by second variation. In r²SCAN the spin moments within atomic spheres are Sc −0.31, Co 1.71, Al −0.04 μB.", "The crystal and its order are cubic, so to second order in the coupling no direction is favoured. The fourth-order constant that is left isn't calculated. In a metal it is usually some hundredths of a MJ/m³, but can be much more where an atom has a large orbital moment."]}, "run_times": {"this_property": ["r²SCAN single point with force-theorem magnetic anisotropy (6 atoms, 8×8×8 k-mesh, spin-polarised): 38 s on 4 vCPUs (AMD EPYC)."]}}